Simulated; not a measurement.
{"formula": "MnNi15Zn4", "space_group": "P4/mmm", "property": "orbital make-up of the electronic states", "method": {"name": "r²SCAN, with Löwdin's projections of the states", "program": "our DFT code", "known_error": "In our tests on 61 crystals, our DFT code and VASP agreed within 0.05 eV on a centre and 1 point on a share nine times in ten, but another choice of orbitals often changes a share by 10 to 60% of itself, and typically moves a centre by 0.1 eV, or by 0.3 for an early metal's d and 0.7 for a metal's p."}, "notes": ["Our DFT code projects the states on free atoms' orbitals, made orthogonal by Löwdin's method, and our own script averages over energy, so counts and shares are approximate.", "A shell's centre is the mean energy of the middle 80% of its filled states, over all its element's atoms, and its marks are the means around their 10% and 90% points. Its count includes its share of the bonds, so a formally empty shell has one too.", "In our tests against measurement (in arXiv:1505.05245 and arXiv:2007.11150), r²SCAN put the d states of Zn and Cd 1.6 to 3.2 eV too high.", "Energies are from the Fermi level, and states are counted down to −12 eV, or −17 for Zn 3d. A shell may have gaps between its marks, so its centre is a mean and needn't be a level. Weight in a distant band can pull a mark far out, and the centre too.", "Densities of states are of both spins, and are converged to about 5%, except beside narrow peaks and in dips. Those at the Fermi level are averaged over about 0.1 eV, so beside a steep edge they take in its tail.", "The rest of the states lies in shells that aren't named, such as most elements' outer s, or in no orbital, as between the atoms. Most metals' empty p shells aren't projected on, so their neighbours' counts and shares take in part of that weight.", "The remaining notes are on the crystal's structure and ground state.", "r²SCAN can give a metal moments that are too large, or that the real one lacks, and can choose the wrong order."], "structure": {"cell": {"a": 3.539, "c": 17.612}, "sites": [["Mn", "1a", 0, 0, 0], ["Ni", "1c", 0.5, 0.5, 0], ["Ni", "2e", 0, 0.5, 0.5], ["Ni", "2h", 0.5, 0.5, 0.2], ["Ni", "2h", 0.5, 0.5, 0.4001], ["Ni", "4i", 0, 0.5, 0.1004], ["Ni", "4i", 0, 0.5, 0.3003], ["Zn", "2g", 0, 0, 0.2008], ["Zn", "2g", 0, 0, 0.4001]], "relaxed_in": "r²SCAN", "starting_structure": "a calculated one from the Alexandria database"}, "values": {"filled_shells": {"Mn 3d": {"electrons_per_atom": 5.7, "centre_eV": -2.62, "lower_mark_eV": -4.6, "upper_mark_eV": -0.7}, "Ni 3d": {"electrons_per_atom": 8.9, "centre_eV": -1.93, "lower_mark_eV": -3.7, "upper_mark_eV": -0.6}, "Zn 3d": {"electrons_per_atom": 10.0, "centre_eV": -7.29, "lower_mark_eV": -7.5, "upper_mark_eV": -6.5}}, "states_at_the_fermi_level_per_eV_per_atom": 0.65, "mean_states_per_eV_per_atom_in_ranges_from_the_fermi_level": {"−1.5 to 0 eV": 2.01, "−0.3 to 0 eV": 0.71, "0 to 0.3 eV": 0.66, "0 to 1.5 eV": 0.44}, "shares_at_the_fermi_level_percent": {"Ni 3d": 75, "Mn 3d": 3, "Zn 3d": 1, "the rest": 21}, "states_at_the_fermi_level_per_eV_per_atom_of_its_element": {"Mn 3d": 0.4, "Ni 3d": 0.65, "Zn 3d": 0.024}}, "ground_state": {"method": "r²SCAN", "program": "our DFT code", "energy_above_hull_meV_per_atom": 19, "magnetic_order": "ferromagnetic"}, "notes_on_the_results": {"notes": ["Within 1.5 eV of the Fermi level the density of states, per eV and atom and averaged over about 0.1 eV, is highest (2.82) at −1.25 eV. It stays above half of that from −1.88 to −0.43 eV, which reaches beyond those 1.5 eV. Within 1.5 eV of the Fermi level it is lowest (0.24) at +1.30 eV."]}, "run_times": {"this_property": ["Our DFT code, r²SCAN single point with density of states (20 atoms, 300 k-points, 1,444-point k-mesh for the density of states, spin-polarised): 1.9 min on 16 vCPUs (AMD EPYC)."]}}